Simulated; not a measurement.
{"formula": "TiCoAs", "space_group": "F-43m", "property": "second-order optical susceptibility", "method": {"name": "r²SCAN perturbation theory to third order, for the electrons at low frequency with the ions held", "program": "The DFT code, with our own scripts for the figures over directions", "known_error": "In our tests on CdTe, ZnGeP₂, GaAs and ZnO, whose gaps in r²SCAN are under 1.5 eV, the largest entries were 1.2, 1.2, 1.35 and 3.2 times those measured with infrared light (ZnO's by Zu et al., arXiv:2304.14532), and a smaller entry was far rougher."}, "notes": ["The response has local fields but no excitons, and keeps r²SCAN's own gap, which is about 1.5 eV on its k-mesh, though a mesh can miss the band edges.", "d is half of χ⁽²⁾, in Voigt's notation with x, y and z along a, b and c. Symmetry, and Kleinman's at low frequency, gives the entries that aren't listed, and all change sign in the inverted crystal.", "A powder's d is Kurtz and Perry's root mean square over orientations, which ignores phase matching. The largest d is a size, without its sign.", "A direction in square brackets is a lattice vector's.", "The remaining notes are on the crystal's structure and ground state.", "The gap in r²SCAN is typically 20 to 30% too narrow, by our tests."], "values": {"powder_d_pm_per_V": 6.81, "largest_d_with_pump_and_harmonic_polarised_alike_pm_per_V": 9.3, "light_polarised_for_that_d": "along [111]", "d_pm_per_V": {"d14": 8.05}, "refractive_index": 4.201, "miller_ratio_pm_per_V": 0.001}, "structure": {"cell": {"a": 5.566}, "sites": [["Ti", "4a", 0, 0, 0], ["Co", "4c", 0.25, 0.25, 0.25], ["As", "4b", 0.5, 0.5, 0.5]], "relaxed_in": "r²SCAN", "starting_structure": "a calculated one from the Open Quantum Materials Database"}, "ground_state": {"method": "r²SCAN", "program": "dft", "energy_above_hull_meV_per_atom": 0, "magnetic_order": "none"}, "notes_on_the_results": {"notes": ["Miller's ratio is the powder's d over the cube of the mean linear susceptibility. The run bounds its own numerical error at 0.05 pm/V in an entry of d."]}, "run_times": {"this_property": ["r²SCAN DFPT Raman tensors and χ⁽²⁾ with their ground state (3 atoms, 6×6×6 k-mesh, further k-points of its own for the field's response): 15 s on 16 vCPUs (Intel Xeon)."]}}